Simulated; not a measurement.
{"property": "core-level binding energies and their shifts (XPS)", "surface": "bare InP(110)", "species": "AcOH (acetic acid), adsorbed whole. 1 of its O is bonded to 1 In of the surface.", "structure_from": "r²SCAN+rVV10 in our DFT code relaxed it, after a search with a learned potential. It's the lowest structure found in which the adsorbate stays whole, and its reactions, which may lead lower, weren't searched for. In that functional it lies at -1.14 eV from the clean slab and the free adsorbate.", "series": ["Core levels after adsorption of AcOH on the bare (110) faces of zinc-blende semiconductors, changing the compound"], "slab": "The slab was cut from the bulk crystal, with 5 atomic layers and a bare, relaxed back. The lowest 2 are held. Here its cell has 30 In, 30 P, 2 C, 2 O and 4 H in all, on 1.47 nm², which makes 0.68 of the added species per nm².", "definition": "A binding energy is the energy that takes one electron out of that atom's core shell, with the other electrons relaxed and the nuclei held, as in the main line of an X-ray photoelectron spectrum (XPS). It counts from the clean face's vacuum level, with the substrate's own lines held where they are on the clean face, as spectra are aligned in practice. A measured spectrum counts from the sample's Fermi level, and so lies several eV lower, so it's the distances between the lines here, the substrate's included, that compare with one. A shift is this line less the other, so that a positive one is a higher binding energy. Its initial-state part is the change in the depth of the shell's Kohn–Sham level without a hole, and its final-state part is the rest, which is negative where the hole is better screened. Satellites, multiplets and vibrations are left out.", "method": "Plane-wave PAW DFT in VASP 6.6.1, in r²SCAN, HSE06 and PBEsol, all on that one structure, with a cutoff of 450 eV, real-space projectors, Gaussian smearing of 0.05 eV, a shifted 2×2 mesh, and the Coulomb kernel cut off across the vacuum. The PAW files are In_d, P_GW, C, O and H. Each energy is the difference of two self-consistent total energies, with and without the hole (ΔSCF). The hole is spherical and has no spin, and the rest of the core is frozen. The runs have no spin. The electron leaves the slab. Our own classical correction turns the thin slab, with a hole in every cell, into a thick solid with one hole. It treats the hole as a charge in a layered dielectric (after Komsa and Pasquarello, Phys. Rev. Lett. 110, 095505, 2013), whose permittivity is the slab's own answer to a field in r²SCAN. With a hole the bands' fillings are held, with few or no empty bands, so VASP's warnings of too few bands and of their order are expected. The energy is minimised until a step gains under 3 meV, or for at most 16 steps (twice, if those still gain over 30), in PBEsol from the ground state's orbitals, and then in each other functional from the last one's. That aims at the state which grows out of the ground state, though where the hole pulls an empty level down, electrons can drift into it. HSE06 took one point of that mesh, plus r²SCAN's change from there to the whole mesh. Charges are Bader's, from critic2, and count the hole's own. They're only a rough guide to a shift, since a hole makes its atom's basin swell, and the border between two atoms of one element moves easily. So a species' gain of Bader electrons overstates what the hole draws from the slab, most of all where its atom is bonded to the surface. A bond here is a distance within about 0.4 Å of the sum of two covalent radii.", "scale": "The calculation gives only differences, so each functional is made to match one measured line of each element, which no shift depends on: O 1s at 539.9 eV in H2O gas (as given by Ozaki et al., 2016); C 1s at 290.84 eV in CH4 gas (as given by Wang and Chong, 2025); In 3d5/2 at 443.9 eV from the Fermi level in indium (as given by the X-Ray Data Booklet), with HSE06 made to match r²SCAN on InMe3 gas instead; P 2p3/2 at 137.04 eV in PH3 gas (our estimate from the 136.87 eV of Perry et al., 1974, on a later calibration). ", "known_errors": "Our lab check was on bare and ended faces of Si, Ge, diamond and SiC, small organic molecules on Si and Ge, and bare III–V faces. r²SCAN missed 31 measured shifts between two lines of one element in one sample by 0.12 eV on average, or 25% of their mean size (HSE06 by 0.12 eV and PBEsol by 0.14 eV), and by 0.6 at most, and had the right sign in 24 of the 25 of 0.2 eV or more. It missed 6 distances between lines of unlike elements by 0.17 eV on average, or 0.06% (HSE06 by 0.16 eV and PBEsol by 0.24 eV), and by 0.3 at most. In a change of those from one species or surface to another it missed by 0.23 eV, or 25% of the changes' mean size. That met our own marks. It had no case like this one, with such a species on this sort of substrate, so these values' errors may be larger. The scale of In is set in a metallic crystal, and carries over to other materials less well. On such scales r²SCAN's binding energies of gases were off from measurements by -0.1 to +0.1 eV for Sn, -1.2 to -0.3 eV for Ti, -1.1 to -0.3 eV for Cr, +0.3 to +0.4 eV for Fe and +0.2 to +0.9 eV for Co (at most 0.3%), and no other element was tested. A distance between such a line and another element's has that error too, and shifts between like compounds should be surer. On the molecules by which we chose the PAW files, r²SCAN's shifts differed on average from those of all-electron PySCF, whose whole core relaxes, by 0.03 eV for O (2%; 8 molecules; 0.05 eV in the final-state part alone), 0.05 eV for C (1%; 10 molecules; 0.03 eV in the final-state part alone), 0.04 eV for In (2%; 3 molecules; 0.08 eV in the final-state part alone) and 0.25 eV for P (7%; 6 molecules; 0.10 eV in the final-state part alone). In tests on a few insulators and semiconductors, a line moved by 0.03 eV on average and 0.16 at most with the holes twice as far apart, at the same coverage (21 holes, in PBEsol); by 0.03 eV on average and 0.10 at most with a thicker slab (9 holes, in PBEsol); by 0.01 eV on average and 0.08 at most with a finer k-mesh (15 holes, in PBEsol); by 0.03 eV on average and 0.13 at most with a cutoff of 600 eV and exact projectors (9 holes, in r²SCAN). Between our thin slabs of one compound, the distance of the substrate's own lines from each other varies by up to about 0.4 eV (0.7 in SrTiO₃). No shift of a surface species from a free molecule was checked against measurements, and such a one also has the error of the face's vacuum level. The lines are for this coverage, and include the field of the species in the other cells. In three PBEsol tests outside metals, a quarter of the coverage moved a line by 0.14 to 0.37 eV, or 14 to 27% of the species' change to the vacuum level. A line also depends on its structure: bonds 0.02 Å shorter moved one molecule's Hf 4f by 0.22 eV.", "substrate": {"about": "Its own lines are of a hole on one atom near the clean slab's middle, which is only 4 Å under its outermost atoms, moved by their initial-state shifts to the mean of that element's atoms there.", "binding_energy_eV": {"In 3d5/2": {"r²SCAN": 449.21, "HSE06": 449.18, "PBEsol": 449.12}, "P 2p3/2": {"r²SCAN": 133.32, "HSE06": 133.34, "PBEsol": 133.51}}, "electronic_permittivity_in_the_slab's_middle_in_r²SCAN": 10.2, "change_of_the_vacuum_level_from_the_clean_face's_in_r²SCAN_eV": -0.47}, "lines": [{"line": "O 1s", "atom": "O1", "which_is": "O in AcOH, bonded to C, and to In of the surface", "atoms_like_it_with_itself": 1, "bond_lengths_ang": {"C": [1.23], "surface In": [2.26]}, "height_over_the_clean_face's_outermost_heavy_atom_ang": 1.0, "doubt": "Its energy was slow to settle, probably as electrons drifted into a level that the hole pulls down. So every functional's value may include some or all of that transfer, and a measured line may be split, or lie higher. ", "binding_energy_eV": {"r²SCAN": 537.6, "HSE06": 537.57, "PBEsol": 537.56}, "shifts": [{"from": "free AcOH's O bonded to C", "eV": {"r²SCAN": -0.59, "HSE06": -0.62, "PBEsol": -0.7}, "initial-state_part_in_r²SCAN_eV": 1.61, "final-state_part_in_r²SCAN_eV": -2.2}], "in_r²SCAN": {"bader_charge_without_and_with_the_hole_e": [-1.26, -0.74], "species'_gain_of_bader_electrons_with_the_hole": 0.22, "correction_for_the_hole's_images_already_included_eV": 2.29}}, {"line": "C 1s", "atom": "C2", "which_is": "C in AcOH, bonded to 2 O and C", "atoms_like_it_with_itself": 1, "bond_lengths_ang": {"O": [1.23, 1.31], "C": [1.49]}, "height_over_the_clean_face's_outermost_heavy_atom_ang": 2.0, "doubt": "Its energy was slow to settle, probably as electrons drifted into a level that the hole pulls down. So every functional's value may include some or all of that transfer, and a measured line may be split, or lie higher. ", "binding_energy_eV": {"r²SCAN": 293.67, "HSE06": 294.08, "PBEsol": 293.41}, "shifts": [{"from": "free AcOH's C bonded to 2 O and C", "eV": {"r²SCAN": -1.59, "HSE06": -1.39, "PBEsol": -1.76}, "initial-state_part_in_r²SCAN_eV": 1.44, "final-state_part_in_r²SCAN_eV": -3.03}], "in_r²SCAN": {"bader_charge_without_and_with_the_hole_e": [1.57, 0.41], "species'_gain_of_bader_electrons_with_the_hole": 0.6, "correction_for_the_hole's_images_already_included_eV": 2.1}}, {"line": "O 1s", "atom": "O3", "which_is": "O in AcOH, bonded to H and C", "atoms_like_it_with_itself": 1, "bond_lengths_ang": {"H": [1.0], "C": [1.31]}, "height_over_the_clean_face's_outermost_heavy_atom_ang": 2.4, "doubt": "Its energy was slow to settle, probably as electrons drifted into a level that the hole pulls down. So every functional's value may include some or all of that transfer, and a measured line may be split, or lie higher. ", "binding_energy_eV": {"r²SCAN": 538.78, "HSE06": 538.78, "PBEsol": 538.69}, "shifts": [{"from": "free AcOH's O bonded to H and C", "eV": {"r²SCAN": -1.36, "HSE06": -1.36, "PBEsol": -1.45}, "initial-state_part_in_r²SCAN_eV": 0.92, "final-state_part_in_r²SCAN_eV": -2.28}], "in_r²SCAN": {"bader_charge_without_and_with_the_hole_e": [-1.25, -0.76], "species'_gain_of_bader_electrons_with_the_hole": 0.29, "correction_for_the_hole's_images_already_included_eV": 2.34}}, {"line": "C 1s", "atom": "C4", "which_is": "C in AcOH, bonded to 3 H and C", "atoms_like_it_with_itself": 1, "bond_lengths_ang": {"H": [1.09, 1.09, 1.09], "C": [1.49]}, "height_over_the_clean_face's_outermost_heavy_atom_ang": 2.7, "binding_energy_eV": {"r²SCAN": 290.79, "HSE06": 290.81, "PBEsol": 290.68}, "shifts": [{"from": "free AcOH's C bonded to 3 H and C", "eV": {"r²SCAN": -0.79, "HSE06": -0.8, "PBEsol": -0.88}, "initial-state_part_in_r²SCAN_eV": 0.79, "final-state_part_in_r²SCAN_eV": -1.58}], "in_r²SCAN": {"bader_charge_without_and_with_the_hole_e": [0.0, -1.14], "species'_gain_of_bader_electrons_with_the_hole": 0.16, "correction_for_the_hole's_images_already_included_eV": 2.52}}, {"line": "In 3d5/2", "atom": "In5", "which_is": "surface In bonded to 3 P, and to O of the species", "atoms_like_it_with_itself": 1, "bond_lengths_ang": {"P": [2.53, 2.53, 2.54], "species O": [2.26]}, "height_over_the_clean_face's_outermost_heavy_atom_ang": -0.5, "binding_energy_eV": {"r²SCAN": 449.32, "HSE06": 449.29, "PBEsol": 449.21}, "shifts": [{"from": "the substrate's own line", "eV": {"r²SCAN": 0.1, "HSE06": 0.11, "PBEsol": 0.09}, "initial-state_part_in_r²SCAN_eV": -0.18, "final-state_part_in_r²SCAN_eV": 0.28}], "in_r²SCAN": {"bader_charge_without_and_with_the_hole_e": [1.03, 1.21], "correction_for_the_hole's_images_already_included_eV": 2.0}}], "agreement_of_the_functionals": {"shifts_whose_sign_they_agree_on": 4, "shifts_whose_sign_they_disagree_on": 0, "other_shifts_within_0.1_eV_of_zero_in_one_or_more": 1, "their_mean_span": "0.14 eV, or 15% of the shifts' mean size"}, "clean_face's_top_atoms'_binding_energies_in_r²SCAN_eV": ["In bonded to 3 P, 0.7 Å deep: 449.51"], "structure": {"about": "In Å, with z along the outward normal. The atoms with lines are numbered, and the rest of the species and the slab's nearest atoms follow.", "cell_ang": [[12.486, 0.0, 0.0], [0.0, 11.772, 0.0], [0.0, 0.0, 23.0]], "atoms": ["O1 0.00 0.00 0.00", "C2 0.47 -0.59 0.97", "O3 -0.07 -1.70 1.41", "C4 1.68 -0.16 1.72", "In5 0.36 1.61 -1.53", "H 1.86 0.91 1.58", "H 2.53 -0.71 1.30", "H 1.61 -0.41 2.77", "H -0.77 -1.99 0.76", "P -1.71 -3.00 -1.08", "P 2.46 2.94 -1.01", "P -1.70 2.99 -1.04", "P 0.38 -0.14 -3.37", "P 2.45 -2.93 -1.06", "In 0.40 -4.21 -1.71"]}, "run_times": ["the ground state of a slab in VASP, in PBEsol and then r²SCAN, with its answer to a field (68 atoms): 833 s on 16 vCPUs (Intel Xeon).", "the ground state of a slab in VASP, in PBEsol and then r²SCAN and then HSE06 (68 atoms): 1,877 s on 16 vCPUs (AMD EPYC).", "a core hole of a slab in VASP, in PBEsol and then r²SCAN, 5 runs (68 atoms): 455 to 710 s each on 16 vCPUs (AMD EPYC, Intel Xeon).", "a core hole of a slab in VASP, in PBEsol and then r²SCAN and then HSE06, 5 runs (68 atoms): 893 to 1,702 s each on 16 vCPUs (Intel Xeon)."]}